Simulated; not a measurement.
{"material": "Cu on CdZnTe₂(110)", "family": "semiconductors under one contact", "design": {"semiconductor": "CdZnTe2", "face": "(110)", "contact": "Cu"}, "name": "Cu on CdZnTe₂(110)", "semiconductor": "CdZnTe2", "semiconductor_face": "(110)", "contact": "Cu", "contact_structure": "fcc", "contact_space_group": "Fm-3m", "spin": "none, so any magnetic order is left out", "terminating_element": null, "segregated_element": null, "method": "Periodic cells of alternating semiconductor and contact, each with two interfaces and its own orientation of the contact, which takes the strain. The learned potential PET-MAD chose each cell's endings and arrangement. Our DFT code then relaxed all but the semiconductor's middle in r²SCAN (PAW, 480 eV). A barrier joins r²SCAN's Fermi level to the bulk's HSE06 band edges through the electrostatic potential in that middle, with spin–orbit coupling in the valence edge. It and the interface energy are means of the cell's two interfaces. The interface energy is against the bulk semiconductor and the strained contact, whose strain energy is the learned potential's, at the chemical potentials given, which are in the middle of any range that is left free, and against the pure element for any added atoms. That with no reservoir has each cell at the potentials that favour it least, of those that the two crystals allow with the difference between the two mixed elements held as given. A relaxation has settled once its forces are under 0.12 eV/Å and the next step promises under 0.03 eV, or once they are under 0.35 eV/Å and two steps have gained under 0.03 eV.", "check_against_measurements": {"summary": "The calculated electron barriers were compared with 84 published values, for cleanly laid metals and a few silicides on 16 semiconductors, and their difference between two semiconductors under one contact was 0.42 eV off (root mean square), or 0.38 eV without two partly finished cases. Diamond, SiC, GaN and ZnO were then set aside, as their barriers had been 0.6 to 1.2 eV off in separate checks of changing the contact, and on the other eleven it was 0.30 eV off, against 0.58 eV for predicting none, with barriers that were 0.16 eV too low on average, and nearly 0.4 eV on ZnS, ZnTe and CdTe. The difference between two contacts on one III–V crystal was worse than predicting none, and so was that between two nitrides or other such compounds on Si or Ge. On Ge, counting a later comparison, six of the seven contacts that were calculated under 0.35 eV measure 0.49 to 0.60. The ordered alloys, InAs, GaSb, AlSb, AlP, BP, BAs, BeTe, CdSe, the polar faces of CdS, compound contacts on any of these but Si and Ge, hole barriers, interface energies and the effect of changing the face are unchecked.", "properties": {"electron barrier": {"bar": "missed, with an error in a change of 0.42 eV, against a bar of 0.40 and 1.50 for predicting no change, once two partly finished cases are counted", "least_change_taken_as_resolved": "0.45 eV"}}, "failed": {"a barrier's change between two contacts on one III–V crystal": "an error in a change of 0.22 eV, against a bar of 0.40 and 0.17 for predicting no change", "a barrier's change between two nitrides or other such compounds on Si or Ge": "an error in a change of 0.36 eV, against a bar of 0.40 and 0.26 for predicting no change"}}, "notes": ["every interface is clean and at 0 K; the search lets the outer 3 to 4 Å of each crystal mix, which for a reactive metal can take up most or all of the contact, as that may be only 11 Å thick", "the search is short and can miss the lowest arrangement, and the barriers have no image lowering or band bending", "the k-mesh is shifted to leave out the zone's centre, so states at a band's very edge aren't sampled; a negative barrier means that the Fermi level lies in the band, and its size is rough", "VASP supplied the band edges' small steps from the k-mesh to the true extrema, and the spin–orbit shift", "the two mixed elements' chemical potentials differ as the energies of formation of CdTe and ZnTe do, or as nearly as the contact allows", "CdZnTe₂ is an ordered crystal, which stands for the alloy with equal parts", "a parent compound's calculated gap is 0.2 to 0.4 eV too narrow, so this crystal's is probably narrower than the real alloy's"], "caution": "Some of these results are doubtful; see the notes after them.", "electron_barrier_eV": 0.5, "hole_barrier_eV": 0.98, "hse06_band_gap_eV": 1.48, "interface_energy_J_per_m2": 0.97, "interface_energy_with_no_reservoir_J_per_m2": 1.05, "values_are": "means over the cells", "cells_without_a_result": 0, "barrier_standard_error_eV": 0.07, "barrier_standard_error_is": "from the 0.14 eV by which such a contact's cells usually scatter", "chemical_potentials_against_the_elements_eV": {"Cd": -0.56, "Zn": -0.56, "Te": -0.56, "Cu": 0.0}, "cells": [{"contact_face": "(110)", "contact_strains_percent": [2.9, 2.0], "area_angstrom2": 57.0, "formula": "Cd12Cu60Te26Zn14", "electron_barrier_eV": 0.34, "hole_barrier_eV": 1.14, "interface_energy_J_per_m2": 0.98, "k_mesh": [4, 4, 1], "largest_force_eV_per_angstrom": 0.025, "relaxation_settled": true, "thickest_mixed_layer_angstrom": 0.0, "contact_atoms": 60, "contact_atoms_over_3.6_angstrom_from_the_semiconductors": 36, "structure_from_the_learned_potential": {"lattice_angstrom": [[4.468, 6.376, 0.0], [-4.468, 6.376, 0.0], [2.263, -0.001, 41.146]], "species": ["Cu", "Cu", "Cu", "Cu", "Cu", "Cu", "Cu", "Cu", "Cu", "Cu", "Cu", "Cu", "Cu", "Cu", "Cu", "Cu", "Cu", "Cu", "Zn", "Zn", "Te", "Te", "Te", "Te", "Cd", "Cd", "Zn", "Te", "Zn", "Te", "Te", "Cd", "Te", "Cd", "Zn", "Te", "Zn", "Te", "Te", "Cd", "Te", "Cd", "Zn", "Te", "Zn", "Te", "Te", "Cd", "Te", "Cd", "Zn", "Te", "Zn", "Te", "Te", "Cd", "Te", "Cd", "Zn", "Zn", "Te", "Te", "Cd", "Cd", "Te", "Te", "Te", "Te", "Zn", "Zn", "Cu", "Cu", "Cu", "Cu", "Cu", "Cu", "Cu", "Cu", "Cu", "Cu", "Cu", "Cu", "Cu", "Cu", "Cu", "Cu", "Cu", "Cu", "Cu", "Cu", "Cu", "Cu", "Cu", "Cu", "Cu", "Cu", "Cu", "Cu", "Cu", "Cu", "Cu", "Cu", "Cu", "Cu", "Cu", "Cu", "Cu", "Cu", "Cu", "Cu", "Cu", "Cu"], "cartesian_positions_angstrom": [[1.112, 3.664, -16.379], [1.111, 10.04, -16.379], [2.588, 5.794, -16.364], [-1.88, 5.794, -16.364], [-0.371, 1.535, -16.338], [-0.371, 7.911, -16.337], [1.862, 7.941, -15.138], [-2.605, 7.941, -15.138], [0.351, 12.124, -15.098], [0.35, 5.748, -15.098], [-1.108, 3.693, -15.092], [-1.108, 10.069, -15.092], [1.14, 10.05, -13.908], [1.139, 3.674, -13.908], [2.576, 5.793, -13.889], [-1.891, 5.794, -13.888], [-0.366, 1.521, -13.849], [-0.366, 7.898, -13.849], [0.301, 12.025, -12.618], [0.302, 5.65, -12.618], [1.915, 8.051, -12.338], [-2.553, 8.05, -12.338], [-0.008, 11.325, -10.056], [-0.008, 4.949, -10.056], [2.241, 3.254, -9.943], [-2.227, 3.254, -9.943], [-4.469, 6.386, -7.795], [-2.236, 7.828, -7.814], [-0.001, 6.386, -7.794], [2.231, 7.828, -7.814], [0.0, 11.288, -5.585], [2.234, 3.188, -5.585], [0.0, 4.912, -5.585], [2.234, 9.564, -5.585], [-4.468, 6.376, -3.351], [-2.234, 7.841, -3.351], [0.0, 6.376, -3.351], [2.234, 7.841, -3.351], [0.0, 11.288, -1.117], [2.234, 3.188, -1.117], [0.0, 4.912, -1.117], [2.234, 9.564, -1.117], [-4.468, 6.376, 1.117], [-2.234, 7.841, 1.117], [0.0, 6.376, 1.117], [2.234, 7.841, 1.117], [0.0, 11.288, 3.351], [2.234, 3.188, 3.351], [0.0, 4.912, 3.351], [2.234, 9.564, 3.351], [-4.468, 6.376, 5.585], [-2.234, 7.841, 5.585], [0.0, 6.376, 5.585], [2.234, 7.841, 5.585], [0.006, 11.289, 7.823], [2.242, 3.193, 7.795], [0.006, 4.913, 7.823], [2.242, 9.569, 7.795], [0.008, 0.02, 10.028], [0.008, 6.396, 10.028], [-2.227, 7.837, 10.035], [2.241, 7.837, 10.035], [2.254, 3.261, 12.168], [-2.214, 3.26, 12.168], [0.005, 4.954, 12.285], [0.005, 11.331, 12.285], [-2.526, 8.048, 14.56], [1.941, 8.048, 14.56], [0.328, 12.027, 14.845], [0.327, 5.65, 14.845], [-0.341, 1.518, 16.075], [-0.341, 7.896, 16.075], [2.604, 5.788, 16.115], [-1.864, 5.789, 16.115], [1.165, 10.049, 16.13], [1.166, 3.672, 16.131], [-1.08, 3.692, 17.315], [-1.08, 10.068, 17.316], [0.379, 12.124, 17.323], [0.379, 5.748, 17.324], [1.89, 7.938, 17.361], [-2.578, 7.938, 17.361], [-0.344, 1.536, 18.561], [-0.344, 7.912, 18.561], [2.616, 5.795, 18.589], [-1.852, 5.794, 18.59], [1.14, 3.664, 18.602], [1.14, 10.04, 18.601], [-1.096, 10.037, 19.812], [0.388, 12.17, 19.819], [1.885, 7.912, 19.82], [-2.583, 7.913, 19.82], [-1.096, 3.661, 19.811], [0.388, 5.794, 19.819], [2.627, 5.788, 21.065], [-0.353, 1.539, 21.064], [1.136, 10.039, 21.072], [1.136, 3.663, 21.072], [-1.841, 5.788, 21.065], [-0.353, 7.915, 21.064], [1.881, 7.915, 22.305], [-1.098, 3.662, 22.297], [0.393, 12.164, 22.304], [0.393, 5.787, 22.305], [-2.587, 7.915, 22.305], [-1.098, 10.039, 22.298], [1.137, 10.036, 23.558], [-1.846, 5.792, 23.551], [-0.348, 1.535, 23.55], [-0.348, 7.911, 23.55], [1.137, 3.66, 23.558], [2.622, 5.792, 23.551]]}, "structure_relaxed_in_r2scan": {"lattice_angstrom": [[4.468, 6.376, 0.0], [-4.468, 6.376, 0.0], [2.258, -0.003, 41.17]], "species": ["Cu", "Cu", "Cu", "Cu", "Cu", "Cu", "Cu", "Cu", "Cu", "Cu", "Cu", "Cu", "Cu", "Cu", "Cu", "Cu", "Cu", "Cu", "Zn", "Zn", "Te", "Te", "Te", "Te", "Cd", "Cd", "Zn", "Te", "Zn", "Te", "Te", "Cd", "Te", "Cd", "Zn", "Te", "Zn", "Te", "Te", "Cd", "Te", "Cd", "Zn", "Te", "Zn", "Te", "Te", "Cd", "Te", "Cd", "Zn", "Te", "Zn", "Te", "Te", "Cd", "Te", "Cd", "Zn", "Zn", "Te", "Te", "Cd", "Cd", "Te", "Te", "Te", "Te", "Zn", "Zn", "Cu", "Cu", "Cu", "Cu", "Cu", "Cu", "Cu", "Cu", "Cu", "Cu", "Cu", "Cu", "Cu", "Cu", "Cu", "Cu", "Cu", "Cu", "Cu", "Cu", "Cu", "Cu", "Cu", "Cu", "Cu", "Cu", "Cu", "Cu", "Cu", "Cu", "Cu", "Cu", "Cu", "Cu", "Cu", "Cu", "Cu", "Cu", "Cu", "Cu", "Cu", "Cu"], "cartesian_positions_angstrom": [[1.113, 3.668, -16.393], [1.113, 10.044, -16.393], [2.598, 5.792, -16.372], [-1.87, 5.792, -16.372], [-0.366, 1.539, -16.339], [-0.366, 7.915, -16.339], [1.862, 7.937, -15.137], [-2.606, 7.937, -15.136], [0.37, 12.124, -15.099], [0.37, 5.747, -15.099], [-1.109, 3.684, -15.106], [-1.109, 10.06, -15.106], [1.14, 10.037, -13.916], [1.14, 3.66, -13.916], [2.601, 5.767, -13.892], [-1.867, 5.767, -13.892], [-0.396, 1.536, -13.849], [-0.396, 7.912, -13.849], [0.324, 12.021, -12.624], [0.324, 5.645, -12.624], [1.881, 8.039, -12.318], [-2.587, 8.039, -12.318], [-0.028, 11.339, -10.049], [-0.027, 4.962, -10.049], [2.22, 3.264, -9.957], [-2.248, 3.265, -9.957], [-4.47, 6.39, -7.805], [-2.238, 7.84, -7.803], [-0.003, 6.39, -7.805], [2.23, 7.84, -7.803], [0.0, 11.288, -5.585], [2.234, 3.188, -5.585], [0.0, 4.912, -5.585], [2.234, 9.564, -5.585], [-4.468, 6.376, -3.351], [-2.234, 7.841, -3.351], [0.0, 6.376, -3.351], [2.234, 7.841, -3.351], [0.0, 11.288, -1.117], [2.234, 3.188, -1.117], [0.0, 4.912, -1.117], [2.234, 9.564, -1.117], [-4.468, 6.376, 1.117], [-2.234, 7.841, 1.117], [0.0, 6.376, 1.117], [2.234, 7.841, 1.117], [0.0, 11.288, 3.351], [2.234, 3.188, 3.351], [0.0, 4.912, 3.351], [2.234, 9.564, 3.351], [-4.468, 6.376, 5.585], [-2.234, 7.841, 5.585], [0.0, 6.376, 5.585], [2.234, 7.841, 5.585], [0.002, 11.297, 7.813], [2.236, 3.197, 7.806], [0.002, 4.92, 7.813], [2.236, 9.573, 7.806], [0.006, 0.021, 10.035], [0.006, 6.397, 10.035], [-2.229, 7.846, 10.028], [2.239, 7.846, 10.028], [2.232, 3.269, 12.183], [-2.236, 3.268, 12.183], [-0.015, 4.966, 12.277], [-0.015, 11.342, 12.277], [-2.56, 8.036, 14.541], [1.907, 8.036, 14.541], [0.35, 12.02, 14.848], [0.35, 5.643, 14.848], [-0.37, 1.533, 16.072], [-0.37, 7.909, 16.072], [2.627, 5.763, 16.115], [-1.841, 5.764, 16.115], [1.167, 10.034, 16.138], [1.167, 3.658, 16.138], [-1.082, 3.681, 17.328], [-1.082, 10.057, 17.328], [0.396, 12.121, 17.321], [0.396, 5.744, 17.322], [1.889, 7.934, 17.358], [-2.579, 7.934, 17.358], [-0.34, 1.536, 18.56], [-0.34, 7.913, 18.56], [2.624, 5.79, 18.594], [-1.844, 5.79, 18.594], [1.14, 3.665, 18.614], [1.14, 10.041, 18.614], [-1.096, 10.031, 19.819], [0.389, 12.173, 19.82], [1.892, 7.913, 19.828], [-2.576, 7.913, 19.828], [-1.096, 3.654, 19.819], [0.389, 5.796, 19.82], [2.632, 5.781, 21.082], [-0.345, 1.538, 21.075], [1.131, 10.043, 21.086], [1.131, 3.667, 21.086], [-1.835, 5.781, 21.082], [-0.345, 7.915, 21.076], [1.889, 7.915, 22.315], [-1.104, 3.667, 22.304], [0.398, 12.157, 22.308], [0.398, 5.781, 22.308], [-2.579, 7.915, 22.315], [-1.104, 10.043, 22.304], [1.136, 10.03, 23.571], [-1.847, 5.796, 23.57], [-0.343, 1.536, 23.563], [-0.343, 7.913, 23.563], [1.136, 3.654, 23.571], [2.621, 5.796, 23.57]]}}, {"contact_face": "(111)", "contact_strains_percent": [2.0, 0.9], "area_angstrom2": 114.0, "formula": "Cd28Cu140Te52Zn24", "electron_barrier_eV": 0.46, "hole_barrier_eV": 1.02, "interface_energy_J_per_m2": 0.99, "k_mesh": [4, 2, 1], "largest_force_eV_per_angstrom": 0.033, "relaxation_settled": true, "thickest_mixed_layer_angstrom": 0.0, "contact_atoms": 140, "contact_atoms_over_3.6_angstrom_from_the_semiconductors": 100, "structure_from_the_learned_potential": {"lattice_angstrom": [[8.936, 0.0, 0.0], [0.0, 12.753, 0.0], [2.315, -1.248, 43.673]], "species": ["Cu", "Cu", "Cu", "Cu", "Cu", "Cu", "Cu", "Cu", "Cu", "Cu", "Cu", "Cu", "Cu", "Cu", "Cu", "Cu", "Cu", "Cu", "Cu", "Cu", "Cu", "Cu", "Cu", "Cu", "Cu", "Cu", "Cu", "Cu", "Cu", "Cu", "Cu", "Cu", "Cu", "Cu", "Cu", "Cu", "Cu", "Cu", "Cu", "Cu", "Cd", "Cd", "Cd", "Cd", "Te", "Te", "Te", "Te", "Te", "Te", "Te", "Te", "Zn", "Zn", "Zn", "Zn", "Te", "Te", "Te", "Te", "Cd", "Cd", "Cd", "Cd", "Zn", "Te", "Zn", "Te", "Zn", "Te", "Zn", "Te", "Te", "Cd", "Te", "Cd", "Te", "Cd", "Te", "Cd", "Zn", "Te", "Zn", "Te", "Zn", "Te", "Zn", "Te", "Te", "Cd", "Te", "Cd", "Te", "Cd", "Te", "Cd", "Zn", "Te", "Zn", "Te", "Zn", "Te", "Zn", "Te", "Te", "Cd", "Te", "Cd", "Te", "Cd", "Te", "Cd", "Zn", "Te", "Zn", "Te", "Zn", "Te", "Zn", "Te", "Te", "Cd", "Te", "Cd", "Te", "Cd", "Te", "Cd", "Zn", "Zn", "Zn", "Zn", "Te", "Te", "Te", "Te", "Te", "Te", "Te", "Te", "Cd", "Cd", "Cd", "Cd", "Cu", "Cu", "Cu", "Cu", "Cu", "Cu", "Cu", "Cu", "Cu", "Cu", "Cu", "Cu", "Cu", "Cu", "Cu", "Cu", "Cu", "Cu", "Cu", "Cu", "Cu", "Cu", "Cu", "Cu", "Cu", "Cu", "Cu", "Cu", "Cu", "Cu", "Cu", "Cu", "Cu", "Cu", "Cu", "Cu", "Cu", "Cu", "Cu", "Cu", "Cu", "Cu", "Cu", "Cu", "Cu", "Cu", "Cu", "Cu", "Cu", "Cu", "Cu", "Cu", "Cu", "Cu", "Cu", "Cu", "Cu", "Cu", "Cu", "Cu", "Cu", "Cu", "Cu", "Cu", "Cu", "Cu", "Cu", "Cu", "Cu", "Cu", "Cu", "Cu", "Cu", "Cu", "Cu", "Cu", "Cu", "Cu", "Cu", "Cu", "Cu", "Cu", "Cu", "Cu", "Cu", "Cu", "Cu", "Cu", "Cu", "Cu", "Cu", "Cu", "Cu", "Cu", "Cu", "Cu", "Cu", "Cu", "Cu", "Cu"], "cartesian_positions_angstrom": [[4.842, 3.692, -18.899], [0.378, 8.765, -18.904], [7.075, 2.412, -18.888], [0.374, 3.692, -18.899], [4.846, 8.765, -18.904], [2.607, 2.411, -18.888], [2.592, 10.07, -18.885], [7.06, 10.071, -18.885], [7.084, 7.453, -18.879], [0.328, 11.326, -18.865], [2.617, 7.452, -18.879], [4.779, 1.098, -18.848], [4.796, 11.326, -18.864], [0.311, 1.098, -18.848], [7.069, 4.964, -18.849], [2.601, 4.963, -18.85], [4.842, 6.233, -18.85], [0.375, 6.232, -18.85], [2.53, 12.598, -18.798], [6.998, 12.598, -18.798], [5.564, 2.365, -16.927], [1.097, 2.366, -16.926], [7.849, 8.746, -16.936], [3.381, 8.745, -16.936], [1.093, 10.048, -16.886], [5.561, 10.048, -16.886], [3.377, 3.663, -16.876], [7.845, 3.664, -16.875], [5.641, 4.959, -16.829], [1.173, 4.96, -16.829], [7.756, 11.331, -16.809], [3.288, 11.33, -16.809], [5.654, 7.538, -16.821], [1.186, 7.539, -16.821], [7.745, 1.156, -16.788], [3.277, 1.155, -16.788], [7.888, 6.244, -16.748], [3.421, 6.243, -16.748], [1.026, 12.612, -16.732], [5.493, 12.612, -16.732], [2.242, 9.259, -14.651], [6.711, 9.258, -14.651], [6.691, 2.874, -14.64], [2.224, 2.874, -14.639], [4.383, 4.942, -14.508], [8.85, 4.941, -14.508], [4.549, 11.32, -14.491], [0.082, 11.32, -14.491], [2.221, 7.839, -12.258], [6.716, 1.463, -12.247], [2.248, 1.463, -12.247], [6.689, 7.839, -12.259], [0.02, 0.028, -12.227], [4.488, 0.027, -12.227], [4.451, 6.404, -12.237], [8.918, 6.404, -12.237], [4.474, 4.916, -10.044], [-0.002, 11.287, -10.039], [4.466, 11.287, -10.039], [0.008, 4.916, -10.044], [2.244, 3.207, -10.019], [6.712, 3.207, -10.02], [2.234, 9.578, -10.024], [6.702, 9.578, -10.024], [-0.003, -0.002, -7.801], [6.702, 7.837, -7.82], [0.001, 6.375, -7.802], [6.699, 1.461, -7.82], [4.466, -0.002, -7.801], [2.234, 7.837, -7.82], [4.47, 6.375, -7.802], [2.231, 1.46, -7.819], [0.0, 11.288, -5.585], [6.702, 9.564, -5.585], [0.0, 4.912, -5.585], [6.702, 3.188, -5.585], [4.468, 11.288, -5.585], [2.234, 9.564, -5.585], [4.468, 4.912, -5.585], [2.234, 3.188, -5.585], [0.0, 0.0, -3.351], [6.702, 7.841, -3.351], [0.0, 6.376, -3.351], [6.702, 1.464, -3.351], [4.468, 0.0, -3.351], [2.234, 7.841, -3.351], [4.468, 6.376, -3.351], [2.234, 1.464, -3.351], [0.0, 11.288, -1.117], [6.702, 9.564, -1.117], [0.0, 4.912, -1.117], [6.702, 3.188, -1.117], [4.468, 11.288, -1.117], [2.234, 9.564, -1.117], [4.468, 4.912, -1.117], [2.234, 3.188, -1.117], [0.0, 0.0, 1.117], [6.702, 7.841, 1.117], [0.0, 6.376, 1.117], [6.702, 1.464, 1.117], [4.468, 0.0, 1.117], [2.234, 7.841, 1.117], [4.468, 6.376, 1.117], [2.234, 1.464, 1.117], [0.0, 11.288, 3.351], [6.702, 9.564, 3.351], [0.0, 4.912, 3.351], [6.702, 3.188, 3.351], [4.468, 11.288, 3.351], [2.234, 9.564, 3.351], [4.468, 4.912, 3.351], [2.234, 3.188, 3.351], [0.0, 0.0, 5.585], [6.702, 7.841, 5.585], [0.0, 6.376, 5.585], [6.702, 1.464, 5.585], [4.468, 0.0, 5.585], [2.234, 7.841, 5.585], [4.468, 6.376, 5.585], [2.234, 1.464, 5.585], [-0.001, 11.288, 7.819], [6.702, 9.58, 7.795], [0.005, 4.906, 7.812], [6.709, 3.196, 7.8], [4.467, 11.288, 7.819], [2.234, 9.58, 7.795], [4.473, 4.905, 7.812], [2.241, 3.197, 7.8], [4.451, 6.398, 9.998], [8.919, 6.397, 9.999], [0.024, 0.021, 10.014], [4.492, 0.02, 10.014], [6.688, 7.832, 10.019], [6.719, 1.456, 10.031], [2.22, 7.832, 10.018], [2.252, 1.456, 10.03], [4.394, 4.94, 12.264], [8.863, 4.939, 12.264], [4.542, 11.311, 12.285], [0.075, 11.312, 12.285], [6.706, 2.876, 12.422], [6.692, 9.233, 12.42], [2.223, 9.231, 12.42], [2.24, 2.874, 12.422], [5.518, 12.64, 14.517], [1.05, 12.641, 14.517], [7.909, 6.259, 14.501], [3.441, 6.26, 14.502], [1.194, 7.557, 14.565], [5.662, 7.556, 14.565], [7.75, 1.183, 14.592], [5.649, 4.978, 14.582], [3.282, 1.184, 14.592], [1.181, 4.98, 14.583], [3.297, 11.359, 14.606], [7.765, 11.358, 14.606], [1.093, 10.066, 14.652], [7.842, 3.694, 14.652], [3.374, 3.695, 14.652], [5.561, 10.065, 14.652], [5.553, 2.391, 14.703], [1.085, 2.392, 14.703], [7.845, 8.767, 14.702], [3.377, 8.768, 14.702], [6.407, 6.248, 16.57], [1.94, 6.247, 16.571], [1.869, 11.366, 16.624], [4.098, 12.635, 16.622], [8.565, 12.634, 16.622], [6.336, 11.366, 16.624], [8.628, 7.5, 16.621], [4.16, 7.501, 16.621], [4.14, 4.977, 16.633], [8.608, 4.976, 16.633], [6.323, 1.102, 16.647], [1.855, 1.102, 16.647], [6.347, 3.718, 16.652], [1.879, 3.718, 16.652], [1.864, 8.816, 16.664], [8.562, 2.415, 16.67], [6.332, 8.816, 16.664], [4.096, 10.095, 16.676], [8.564, 10.094, 16.676], [4.094, 2.416, 16.671], [0.4, 11.362, 18.69], [4.868, 11.362, 18.69], [2.636, 12.622, 18.693], [0.394, 1.144, 18.688], [7.103, 12.623, 18.693], [4.862, 1.144, 18.688], [2.619, 2.418, 18.675], [0.403, 3.7, 18.684], [7.087, 2.418, 18.675], [4.871, 3.7, 18.684], [2.651, 4.982, 18.674], [0.433, 6.247, 18.656], [7.119, 4.982, 18.674], [4.901, 6.248, 18.656], [2.649, 7.525, 18.648], [0.397, 8.8, 18.684], [7.117, 7.525, 18.648], [4.865, 8.8, 18.684], [2.625, 10.084, 18.698], [7.092, 10.084, 18.698], [1.15, 12.628, 20.738], [5.617, 12.628, 20.738], [3.39, 1.148, 20.729], [1.159, 2.424, 20.724], [7.858, 1.149, 20.729], [5.626, 2.424, 20.724], [3.39, 3.698, 20.714], [1.164, 4.977, 20.711], [7.858, 3.699, 20.714], [5.632, 4.978, 20.711], [3.405, 6.256, 20.704], [1.17, 7.524, 20.707], [7.873, 6.256, 20.704], [5.638, 7.524, 20.707], [3.393, 8.797, 20.721], [1.148, 10.077, 20.731], [7.861, 8.797, 20.722], [5.616, 10.077, 20.731], [3.382, 11.356, 20.742], [7.85, 11.356, 20.742], [1.919, 1.148, 22.764], [6.387, 1.149, 22.764], [4.157, 2.432, 22.756], [1.912, 3.711, 22.762], [8.625, 2.433, 22.755], [6.38, 3.712, 22.762], [4.147, 4.972, 22.75], [1.927, 6.246, 22.75], [8.615, 4.972, 22.75], [6.394, 6.246, 22.75], [4.17, 7.52, 22.762], [1.915, 8.8, 22.754], [8.638, 7.521, 22.762], [6.383, 8.8, 22.754], [4.132, 10.082, 22.768], [1.883, 11.349, 22.787], [8.6, 10.083, 22.768], [6.35, 11.349, 22.787], [4.136, 12.626, 22.797], [8.603, 12.626, 22.797]]}, "structure_relaxed_in_r2scan": {"lattice_angstrom": [[8.936, 0.0, 0.0], [0.0, 12.753, 0.0], [2.312, -1.202, 43.665]], "species": ["Cu", "Cu", "Cu", "Cu", "Cu", "Cu", "Cu", "Cu", "Cu", "Cu", "Cu", "Cu", "Cu", "Cu", "Cu", "Cu", "Cu", "Cu", "Cu", "Cu", "Cu", "Cu", "Cu", "Cu", "Cu", "Cu", "Cu", "Cu", "Cu", "Cu", "Cu", "Cu", "Cu", "Cu", "Cu", "Cu", "Cu", "Cu", "Cu", "Cu", "Cd", "Cd", "Cd", "Cd", "Te", "Te", "Te", "Te", "Te", "Te", "Te", "Te", "Zn", "Zn", "Zn", "Zn", "Te", "Te", "Te", "Te", "Cd", "Cd", "Cd", "Cd", "Zn", "Te", "Zn", "Te", "Zn", "Te", "Zn", "Te", "Te", "Cd", "Te", "Cd", "Te", "Cd", "Te", "Cd", "Zn", "Te", "Zn", "Te", "Zn", "Te", "Zn", "Te", "Te", "Cd", "Te", "Cd", "Te", "Cd", "Te", "Cd", "Zn", "Te", "Zn", "Te", "Zn", "Te", "Zn", "Te", "Te", "Cd", "Te", "Cd", "Te", "Cd", "Te", "Cd", "Zn", "Te", "Zn", "Te", "Zn", "Te", "Zn", "Te", "Te", "Cd", "Te", "Cd", "Te", "Cd", "Te", "Cd", "Zn", "Zn", "Zn", "Zn", "Te", "Te", "Te", "Te", "Te", "Te", "Te", "Te", "Cd", "Cd", "Cd", "Cd", "Cu", "Cu", "Cu", "Cu", "Cu", "Cu", "Cu", "Cu", "Cu", "Cu", "Cu", "Cu", "Cu", "Cu", "Cu", "Cu", "Cu", "Cu", "Cu", "Cu", "Cu", "Cu", "Cu", "Cu", "Cu", "Cu", "Cu", "Cu", "Cu", "Cu", "Cu", "Cu", "Cu", "Cu", "Cu", "Cu", "Cu", "Cu", "Cu", "Cu", "Cu", "Cu", "Cu", "Cu", "Cu", "Cu", "Cu", "Cu", "Cu", "Cu", "Cu", "Cu", "Cu", "Cu", "Cu", "Cu", "Cu", "Cu", "Cu", "Cu", "Cu", "Cu", "Cu", "Cu", "Cu", "Cu", "Cu", "Cu", "Cu", "Cu", "Cu", "Cu", "Cu", "Cu", "Cu", "Cu", "Cu", "Cu", "Cu", "Cu", "Cu", "Cu", "Cu", "Cu", "Cu", "Cu", "Cu", "Cu", "Cu", "Cu", "Cu", "Cu", "Cu", "Cu", "Cu", "Cu", "Cu", "Cu", "Cu", "Cu"], "cartesian_positions_angstrom": [[4.843, 3.679, -18.891], [0.374, 8.743, -18.901], [7.073, 2.388, -18.891], [0.376, 3.679, -18.891], [4.841, 8.743, -18.901], [2.605, 2.388, -18.891], [2.598, 10.054, -18.888], [7.065, 10.054, -18.888], [7.087, 7.438, -18.882], [0.329, 11.305, -18.848], [2.619, 7.438, -18.882], [4.778, 1.088, -18.856], [4.797, 11.305, -18.848], [0.31, 1.088, -18.856], [7.074, 4.948, -18.85], [2.606, 4.948, -18.85], [4.851, 6.213, -18.847], [0.384, 6.213, -18.847], [2.53, 12.581, -18.808], [6.998, 12.581, -18.808], [5.562, 2.351, -16.929], [1.094, 2.351, -16.929], [7.849, 8.734, -16.932], [3.382, 8.734, -16.932], [1.097, 10.021, -16.892], [5.565, 10.021, -16.891], [3.376, 3.64, -16.883], [7.844, 3.64, -16.883], [5.651, 4.948, -16.823], [1.183, 4.948, -16.822], [7.742, 11.32, -16.804], [3.274, 11.32, -16.804], [5.655, 7.521, -16.812], [1.188, 7.521, -16.812], [7.74, 1.141, -16.783], [3.273, 1.141, -16.783], [7.884, 6.237, -16.757], [3.416, 6.237, -16.757], [1.027, 12.602, -16.739], [5.494, 12.602, -16.738], [2.238, 9.254, -14.672], [6.706, 9.254, -14.672], [6.698, 2.869, -14.666], [2.23, 2.869, -14.666], [4.387, 4.976, -14.515], [8.854, 4.976, -14.515], [4.554, 11.348, -14.498], [0.086, 11.348, -14.498], [2.229, 7.862, -12.258], [6.706, 1.487, -12.248], [2.239, 1.487, -12.248], [6.697, 7.862, -12.257], [0.007, 0.042, -12.248], [4.475, 0.042, -12.248], [4.46, 6.418, -12.255], [8.928, 6.418, -12.255], [4.475, 4.934, -10.038], [-0.005, 11.306, -10.035], [4.463, 11.306, -10.035], [0.007, 4.934, -10.038], [2.242, 3.227, -10.034], [6.71, 3.227, -10.035], [2.228, 9.599, -10.039], [6.696, 9.599, -10.039], [-0.002, 0.012, -7.807], [6.703, 7.85, -7.819], [0.002, 6.389, -7.807], [6.7, 1.473, -7.819], [4.465, 0.012, -7.807], [2.235, 7.849, -7.82], [4.47, 6.389, -7.807], [2.232, 1.473, -7.819], [0.0, 11.288, -5.585], [6.702, 9.564, -5.585], [0.0, 4.912, -5.585], [6.702, 3.188, -5.585], [4.468, 11.288, -5.585], [2.234, 9.564, -5.585], [4.468, 4.912, -5.585], [2.234, 3.188, -5.585], [0.0, 0.0, -3.351], [6.702, 7.841, -3.351], [0.0, 6.376, -3.351], [6.702, 1.464, -3.351], [4.468, 0.0, -3.351], [2.234, 7.841, -3.351], [4.468, 6.376, -3.351], [2.234, 1.464, -3.351], [0.0, 11.288, -1.117], [6.702, 9.564, -1.117], [0.0, 4.912, -1.117], [6.702, 3.188, -1.117], [4.468, 11.288, -1.117], [2.234, 9.564, -1.117], [4.468, 4.912, -1.117], [2.234, 3.188, -1.117], [0.0, 0.0, 1.117], [6.702, 7.841, 1.117], [0.0, 6.376, 1.117], [6.702, 1.464, 1.117], [4.468, 0.0, 1.117], [2.234, 7.841, 1.117], [4.468, 6.376, 1.117], [2.234, 1.464, 1.117], [0.0, 11.288, 3.351], [6.702, 9.564, 3.351], [0.0, 4.912, 3.351], [6.702, 3.188, 3.351], [4.468, 11.288, 3.351], [2.234, 9.564, 3.351], [4.468, 4.912, 3.351], [2.234, 3.188, 3.351], [0.0, 0.0, 5.585], [6.702, 7.841, 5.585], [0.0, 6.376, 5.585], [6.702, 1.464, 5.585], [4.468, 0.0, 5.585], [2.234, 7.841, 5.585], [4.468, 6.376, 5.585], [2.234, 1.464, 5.585], [-0.003, 11.281, 7.811], [6.698, 9.573, 7.815], [0.005, 4.898, 7.806], [6.708, 3.19, 7.82], [4.465, 11.28, 7.811], [2.23, 9.574, 7.814], [4.473, 4.898, 7.806], [2.241, 3.19, 7.82], [4.454, 6.374, 10.024], [8.922, 6.374, 10.024], [0.014, -0.004, 10.038], [4.482, -0.005, 10.038], [6.692, 7.814, 10.022], [6.713, 1.437, 10.034], [2.224, 7.814, 10.021], [2.245, 1.437, 10.033], [4.391, 4.9, 12.275], [8.86, 4.899, 12.275], [4.54, 11.268, 12.287], [0.073, 11.268, 12.287], [6.707, 2.823, 12.448], [6.698, 9.189, 12.441], [2.229, 9.187, 12.441], [2.24, 2.822, 12.448], [5.526, 12.646, 14.519], [1.059, 12.646, 14.519], [7.914, 6.269, 14.497], [3.446, 6.27, 14.497], [1.208, 7.558, 14.571], [5.676, 7.557, 14.571], [7.744, 1.179, 14.595], [5.662, 4.992, 14.58], [3.276, 1.179, 14.595], [1.194, 4.992, 14.58], [3.299, 11.377, 14.602], [7.767, 11.376, 14.602], [1.106, 10.059, 14.658], [7.84, 3.689, 14.655], [3.372, 3.689, 14.655], [5.574, 10.059, 14.658], [5.546, 2.391, 14.711], [1.078, 2.392, 14.711], [7.858, 8.766, 14.708], [3.39, 8.766, 14.708], [6.408, 6.246, 16.587], [1.94, 6.246, 16.587], [1.871, 11.371, 16.628], [4.095, 12.638, 16.624], [8.563, 12.638, 16.624], [6.339, 11.371, 16.628], [8.636, 7.508, 16.627], [4.168, 7.508, 16.627], [4.14, 4.98, 16.617], [8.608, 4.979, 16.617], [6.317, 1.111, 16.655], [1.85, 1.111, 16.655], [6.345, 3.72, 16.661], [1.877, 3.72, 16.661], [1.871, 8.824, 16.672], [8.561, 2.418, 16.675], [6.339, 8.824, 16.672], [4.1, 10.098, 16.675], [8.568, 10.098, 16.675], [4.094, 2.418, 16.675], [0.402, 11.365, 18.694], [4.87, 11.365, 18.694], [2.636, 12.631, 18.697], [0.396, 1.146, 18.696], [7.104, 12.631, 18.697], [4.864, 1.146, 18.696], [2.619, 2.416, 18.676], [0.399, 3.703, 18.683], [7.086, 2.416, 18.676], [4.866, 3.703, 18.683], [2.653, 4.986, 18.682], [0.43, 6.248, 18.654], [7.12, 4.986, 18.682], [4.898, 6.248, 18.654], [2.646, 7.532, 18.649], [0.398, 8.803, 18.691], [7.114, 7.532, 18.649], [4.866, 8.803, 18.691], [2.627, 10.089, 18.702], [7.094, 10.089, 18.702], [1.153, 12.634, 20.741], [5.621, 12.634, 20.741], [3.394, 1.161, 20.73], [1.16, 2.436, 20.721], [7.862, 1.161, 20.73], [5.628, 2.436, 20.721], [3.388, 3.702, 20.713], [1.162, 4.988, 20.704], [7.856, 3.702, 20.713], [5.63, 4.988, 20.704], [3.405, 6.266, 20.702], [1.17, 7.529, 20.706], [7.873, 6.266, 20.702], [5.638, 7.529, 20.706], [3.393, 8.805, 20.72], [1.151, 10.08, 20.73], [7.861, 8.805, 20.72], [5.619, 10.08, 20.73], [3.384, 11.367, 20.74], [7.851, 11.367, 20.74], [1.922, 1.169, 22.755], [6.39, 1.169, 22.755], [4.16, 2.445, 22.758], [1.915, 3.727, 22.754], [8.628, 2.445, 22.758], [6.382, 3.727, 22.754], [4.148, 4.985, 22.736], [1.929, 6.258, 22.744], [8.616, 4.985, 22.736], [6.397, 6.258, 22.744], [4.172, 7.536, 22.761], [1.917, 8.815, 22.748], [8.64, 7.536, 22.761], [6.384, 8.815, 22.748], [4.133, 10.095, 22.76], [1.89, 11.36, 22.787], [8.601, 10.095, 22.76], [6.358, 11.36, 22.787], [4.138, 12.643, 22.787], [8.606, 12.643, 22.787]]}}, {"contact_face": "(110)", "contact_strains_percent": [2.9, 2.0], "area_angstrom2": 85.5, "formula": "Cd21Cu89Te39Zn18", "electron_barrier_eV": 0.63, "hole_barrier_eV": 0.85, "interface_energy_J_per_m2": 1.07, "k_mesh": [4, 2, 1], "largest_force_eV_per_angstrom": 0.044, "relaxation_settled": true, "thickest_mixed_layer_angstrom": 0.4, "contact_atoms": 89, "contact_atoms_over_3.6_angstrom_from_the_semiconductors": 55, "structure_from_the_learned_potential": {"lattice_angstrom": [[4.468, 6.376, 0.0], [-8.936, 6.376, 0.0], [-0.188, 0.737, 41.381]], "species": ["Cu", "Cu", "Cu", "Cu", "Cu", "Cu", "Cu", "Cu", "Cu", "Cu", "Cu", "Cu", "Cu", "Cu", "Cu", "Cu", "Cu", "Cu", "Cu", "Cu", "Cu", "Cu", "Cu", "Cu", "Cu", "Cu", "Cd", "Cd", "Te", "Cd", "Te", "Te", "Te", "Te", "Zn", "Zn", "Te", "Zn", "Cd", "Te", "Cd", "Te", "Cd", "Te", "Zn", "Te", "Zn", "Te", "Zn", "Te", "Te", "Cd", "Te", "Cd", "Te", "Cd", "Zn", "Te", "Zn", "Te", "Zn", "Te", "Te", "Cd", "Te", "Cd", "Te", "Cd", "Zn", "Te", "Zn", "Te", "Zn", "Te", "Te", "Cd", "Te", "Cd", "Te", "Cd", "Zn", "Te", "Zn", "Te", "Zn", "Te", "Te", "Cd", "Te", "Cd", "Te", "Cd", "Zn", "Zn", "Te", "Zn", "Te", "Te", "Te", "Te", "Cd", "Te", "Cd", "Cu", "Cd", "Cu", "Cu", "Cu", "Cu", "Cu", "Cu", "Cu", "Cu", "Cu", "Cu", "Cu", "Cu", "Cu", "Cu", "Cu", "Cu", "Cu", "Cu", "Cu", "Cu", "Cu", "Cu", "Cu", "Cu", "Cu", "Cu", "Cu", "Cu", "Cu", "Cu", "Cu", "Cu", "Cu", "Cu", "Cu", "Cu", "Cu", "Cu", "Cu", "Cu", "Cu", "Cu", "Cu", "Cu", "Cu", "Cu", "Cu", "Cu", "Cu", "Cu", "Cu", "Cu", "Cu", "Cu", "Cu", "Cu", "Cu", "Cu", "Cu", "Cu", "Cu", "Cu"], "cartesian_positions_angstrom": [[-7.971, 7.138, -18.733], [-4.498, 9.93, -18.723], [-1.505, 1.451, -18.706], [0.445, 8.555, -18.695], [-0.544, 4.996, -18.676], [-5.499, 6.419, -18.672], [-3.0, 5.696, -18.643], [1.941, 4.286, -18.662], [-2.019, 9.256, -18.609], [3.698, 5.66, -17.519], [1.172, 6.442, -17.484], [-2.747, 11.348, -17.447], [-3.741, 7.844, -17.419], [-1.289, 7.138, -17.41], [-4.75, 4.282, -17.403], [-6.241, 8.545, -17.413], [-2.215, 3.524, -17.396], [0.242, 2.884, -17.397], [-7.925, 7.103, -16.319], [0.518, 8.501, -16.27], [-1.488, 1.295, -16.27], [-0.543, 5.085, -16.249], [-4.474, 9.894, -16.265], [-5.463, 6.452, -16.226], [-2.999, 5.716, -16.197], [1.949, 4.463, -16.153], [-2.172, 8.648, -15.38], [-6.371, 8.628, -14.758], [-4.756, 11.951, -14.745], [-2.088, 3.3, -14.638], [-4.731, 4.706, -14.421], [0.413, 4.51, -13.97], [-2.259, 7.774, -12.532], [-2.28, 1.628, -12.275], [0.04, 6.454, -12.193], [-4.418, 6.246, -12.171], [-6.63, 7.74, -12.146], [-0.077, 0.167, -12.145], [-2.248, 9.486, -10.236], [-4.464, 11.279, -10.079], [2.199, 3.256, -10.027], [-0.006, 4.99, -9.97], [-2.191, 3.233, -9.971], [-4.482, 4.841, -9.97], [-4.477, 6.392, -7.797], [-2.263, 7.879, -7.87], [-8.919, 6.362, -7.818], [-6.707, 7.856, -7.83], [-0.025, 6.431, -7.76], [2.251, 7.829, -7.808], [-4.468, 4.912, -5.585], [-2.234, 9.564, -5.585], [-4.468, 11.288, -5.585], [2.234, 3.188, -5.585], [0.0, 4.912, -5.585], [-2.234, 3.188, -5.585], [-4.468, 6.376, -3.351], [-2.234, 7.841, -3.351], [-8.936, 6.376, -3.351], [-6.702, 7.841, -3.351], [0.0, 6.376, -3.351], [2.234, 7.841, -3.351], [-4.468, 4.912, -1.117], [-2.234, 9.564, -1.117], [-4.468, 11.288, -1.117], [2.234, 3.188, -1.117], [0.0, 4.912, -1.117], [-2.234, 3.188, -1.117], [-4.468, 6.376, 1.117], [-2.234, 7.841, 1.117], [-8.936, 6.376, 1.117], [-6.702, 7.841, 1.117], [0.0, 6.376, 1.117], [2.234, 7.841, 1.117], [-4.468, 4.912, 3.351], [-2.234, 9.564, 3.351], [-4.468, 11.288, 3.351], [2.234, 3.188, 3.351], [0.0, 4.912, 3.351], [-2.234, 3.188, 3.351], [-4.468, 6.376, 5.585], [-2.234, 7.841, 5.585], [-8.936, 6.376, 5.585], [-6.702, 7.841, 5.585], [0.0, 6.376, 5.585], [2.234, 7.841, 5.585], [-4.453, 4.93, 7.768], [-2.212, 9.6, 7.769], [-4.488, 11.214, 7.759], [2.227, 3.068, 7.949], [0.03, 4.891, 7.826], [-2.216, 3.219, 7.798], [-0.039, 6.53, 9.9], [-4.438, 6.449, 9.951], [2.33, 7.743, 9.947], [-8.88, 6.229, 9.965], [-2.267, 7.975, 10.086], [-6.722, 7.771, 10.294], [-4.065, 4.427, 11.68], [-4.737, 11.109, 12.215], [-2.152, 9.705, 12.48], [-0.286, 5.619, 12.524], [-1.826, 2.228, 12.568], [-3.09, 6.573, 12.805], [-6.598, 8.603, 13.168], [-2.454, 4.414, 14.002], [-7.424, 5.728, 14.021], [-4.94, 5.088, 14.047], [3.522, 6.457, 14.05], [0.051, 3.548, 14.064], [-3.927, 8.516, 14.111], [-1.415, 7.758, 14.125], [1.054, 7.115, 14.131], [-1.713, 2.185, 15.221], [0.303, 9.283, 15.237], [-5.7, 7.138, 15.232], [0.785, 1.493, 15.227], [-2.155, 9.955, 15.248], [-4.684, 10.679, 15.242], [1.784, 4.989, 15.272], [-3.225, 6.455, 15.319], [-0.704, 5.691, 15.336], [-6.414, 9.267, 16.423], [-7.408, 5.728, 16.479], [-2.461, 4.31, 16.495], [-4.943, 5.023, 16.506], [3.499, 6.447, 16.49], [0.037, 3.578, 16.524], [-3.954, 8.581, 16.541], [1.024, 7.162, 16.542], [-1.442, 7.861, 16.556], [-4.691, 10.698, 17.713], [-5.683, 7.152, 17.734], [-2.207, 9.987, 17.758], [1.76, 5.019, 17.734], [0.777, 1.472, 17.716], [-0.721, 5.728, 17.768], [-1.709, 2.194, 17.735], [-3.201, 6.445, 17.771], [0.279, 9.286, 17.748], [-6.429, 9.274, 18.947], [-7.421, 5.732, 18.973], [-3.944, 8.569, 19.004], [0.024, 3.607, 18.99], [3.497, 6.441, 18.964], [-2.457, 4.318, 18.984], [1.018, 7.15, 18.991], [-4.941, 5.028, 18.997], [-1.466, 7.865, 19.009], [0.77, 1.484, 20.194], [-4.693, 10.689, 20.192], [-5.687, 7.152, 20.225], [-1.713, 2.196, 20.215], [1.761, 5.021, 20.219], [0.273, 9.282, 20.224], [-0.722, 5.736, 20.237], [-2.211, 9.99, 20.256], [-3.204, 6.439, 20.251], [3.496, 6.438, 21.431], [-6.426, 9.28, 21.448], [-7.428, 5.736, 21.464], [1.017, 7.154, 21.45], [0.027, 3.617, 21.471], [-1.469, 7.868, 21.48], [-2.458, 4.316, 21.474], [-3.942, 8.556, 21.481], [-4.942, 5.032, 21.496]]}, "structure_relaxed_in_r2scan": {"lattice_angstrom": [[4.468, 6.376, 0.0], [-8.936, 6.376, 0.0], [-0.179, 0.746, 41.411]], "species": ["Cu", "Cu", "Cu", "Cu", "Cu", "Cu", "Cu", "Cu", "Cu", "Cu", "Cu", "Cu", "Cu", "Cu", "Cu", "Cu", "Cu", "Cu", "Cu", "Cu", "Cu", "Cu", "Cu", "Cu", "Cu", "Cu", "Cd", "Cd", "Te", "Cd", "Te", "Te", "Te", "Te", "Zn", "Zn", "Te", "Zn", "Cd", "Te", "Cd", "Te", "Cd", "Te", "Zn", "Te", "Zn", "Te", "Zn", "Te", "Te", "Cd", "Te", "Cd", "Te", "Cd", "Zn", "Te", "Zn", "Te", "Zn", "Te", "Te", "Cd", "Te", "Cd", "Te", "Cd", "Zn", "Te", "Zn", "Te", "Zn", "Te", "Te", "Cd", "Te", "Cd", "Te", "Cd", "Zn", "Te", "Zn", "Te", "Zn", "Te", "Te", "Cd", "Te", "Cd", "Te", "Cd", "Zn", "Zn", "Te", "Zn", "Te", "Te", "Te", "Te", "Cd", "Te", "Cd", "Cu", "Cd", "Cu", "Cu", "Cu", "Cu", "Cu", "Cu", "Cu", "Cu", "Cu", "Cu", "Cu", "Cu", "Cu", "Cu", "Cu", "Cu", "Cu", "Cu", "Cu", "Cu", "Cu", "Cu", "Cu", "Cu", "Cu", "Cu", "Cu", "Cu", "Cu", "Cu", "Cu", "Cu", "Cu", "Cu", "Cu", "Cu", "Cu", "Cu", "Cu", "Cu", "Cu", "Cu", "Cu", "Cu", "Cu", "Cu", "Cu", "Cu", "Cu", "Cu", "Cu", "Cu", "Cu", "Cu", "Cu", "Cu", "Cu", "Cu", "Cu", "Cu", "Cu", "Cu"], "cartesian_positions_angstrom": [[-7.977, 7.12, -18.75], [-4.491, 9.92, -18.732], [-1.5, 1.435, -18.707], [0.438, 8.529, -18.71], [-0.553, 4.974, -18.674], [-5.501, 6.407, -18.686], [-3.006, 5.678, -18.633], [1.942, 4.267, -18.668], [-2.02, 9.242, -18.595], [3.683, 5.652, -17.533], [1.18, 6.404, -17.492], [-2.751, 11.335, -17.47], [-3.754, 7.836, -17.398], [-1.291, 7.116, -17.407], [-4.751, 4.251, -17.427], [-6.24, 8.526, -17.421], [-2.227, 3.505, -17.397], [0.238, 2.863, -17.397], [-7.929, 7.068, -16.342], [0.532, 8.45, -16.292], [-1.488, 1.279, -16.264], [-0.546, 5.078, -16.248], [-4.508, 9.911, -16.268], [-5.463, 6.403, -16.241], [-3.011, 5.702, -16.191], [1.935, 4.44, -16.151], [-2.139, 8.726, -15.444], [-6.371, 8.593, -14.762], [-4.749, 11.957, -14.729], [-2.124, 3.307, -14.659], [-4.708, 4.762, -14.361], [0.395, 4.519, -13.966], [-2.253, 7.833, -12.54], [-2.279, 1.632, -12.289], [0.014, 6.475, -12.215], [-4.379, 6.28, -12.149], [-6.62, 7.753, -12.132], [-0.071, 0.175, -12.141], [-2.239, 9.493, -10.241], [-4.454, 11.282, -10.068], [2.2, 3.269, -10.034], [-0.012, 4.991, -9.98], [-2.197, 3.224, -9.984], [-4.477, 4.849, -9.949], [-4.474, 6.399, -7.793], [-2.258, 7.888, -7.872], [-8.917, 6.365, -7.82], [-6.708, 7.861, -7.826], [-0.024, 6.426, -7.768], [2.253, 7.829, -7.795], [-4.468, 4.912, -5.585], [-2.234, 9.564, -5.585], [-4.468, 11.288, -5.585], [2.234, 3.188, -5.585], [0.0, 4.912, -5.585], [-2.234, 3.188, -5.585], [-4.468, 6.376, -3.351], [-2.234, 7.841, -3.351], [-8.936, 6.376, -3.351], [-6.702, 7.841, -3.351], [0.0, 6.376, -3.351], [2.234, 7.841, -3.351], [-4.468, 4.912, -1.117], [-2.234, 9.564, -1.117], [-4.468, 11.288, -1.117], [2.234, 3.188, -1.117], [0.0, 4.912, -1.117], [-2.234, 3.188, -1.117], [-4.468, 6.376, 1.117], [-2.234, 7.841, 1.117], [-8.936, 6.376, 1.117], [-6.702, 7.841, 1.117], [0.0, 6.376, 1.117], [2.234, 7.841, 1.117], [-4.468, 4.912, 3.351], [-2.234, 9.564, 3.351], [-4.468, 11.288, 3.351], [2.234, 3.188, 3.351], [0.0, 4.912, 3.351], [-2.234, 3.188, 3.351], [-4.468, 6.376, 5.585], [-2.234, 7.841, 5.585], [-8.936, 6.376, 5.585], [-6.702, 7.841, 5.585], [0.0, 6.376, 5.585], [2.234, 7.841, 5.585], [-4.455, 4.951, 7.764], [-2.207, 9.603, 7.768], [-4.484, 11.213, 7.736], [2.229, 3.074, 7.944], [0.034, 4.902, 7.826], [-2.224, 3.237, 7.795], [-0.034, 6.539, 9.906], [-4.462, 6.472, 9.964], [2.343, 7.754, 9.924], [-8.837, 6.263, 9.94], [-2.264, 7.996, 10.077], [-6.715, 7.83, 10.281], [-4.077, 4.443, 11.662], [-4.727, 11.159, 12.165], [-2.185, 9.718, 12.49], [-0.303, 5.629, 12.506], [-1.818, 2.204, 12.564], [-3.105, 6.552, 12.838], [-6.56, 8.658, 13.206], [-2.493, 4.376, 14.015], [-7.435, 5.71, 14.011], [-4.951, 5.081, 14.036], [3.519, 6.421, 14.055], [0.015, 3.577, 14.059], [-3.91, 8.479, 14.154], [-1.424, 7.753, 14.129], [1.043, 7.084, 14.131], [-1.712, 2.171, 15.217], [0.289, 9.263, 15.234], [-5.709, 7.121, 15.225], [0.778, 1.491, 15.202], [-2.174, 9.954, 15.248], [-4.687, 10.654, 15.248], [1.777, 4.978, 15.274], [-3.219, 6.422, 15.338], [-0.724, 5.683, 15.356], [-6.407, 9.254, 16.409], [-7.417, 5.722, 16.47], [-2.459, 4.289, 16.502], [-4.948, 5.003, 16.505], [3.494, 6.439, 16.489], [0.039, 3.572, 16.527], [-3.956, 8.571, 16.568], [1.022, 7.148, 16.544], [-1.438, 7.851, 16.562], [-4.691, 10.696, 17.72], [-5.688, 7.145, 17.735], [-2.21, 9.971, 17.773], [1.765, 5.005, 17.738], [0.782, 1.464, 17.7], [-0.712, 5.714, 17.793], [-1.708, 2.186, 17.748], [-3.208, 6.438, 17.788], [0.283, 9.279, 17.752], [-6.426, 9.269, 18.941], [-7.415, 5.721, 18.972], [-3.944, 8.556, 19.036], [0.025, 3.593, 19.008], [3.504, 6.436, 18.972], [-2.459, 4.315, 18.997], [1.024, 7.148, 19.0], [-4.943, 5.018, 18.994], [-1.463, 7.857, 19.026], [0.781, 1.48, 20.19], [-4.69, 10.676, 20.202], [-5.682, 7.141, 20.231], [-1.704, 2.193, 20.235], [1.758, 5.016, 20.234], [0.278, 9.274, 20.231], [-0.722, 5.734, 20.268], [-2.216, 9.983, 20.288], [-3.199, 6.427, 20.273], [3.507, 6.427, 21.438], [-6.421, 9.274, 21.454], [-7.423, 5.729, 21.467], [1.024, 7.148, 21.468], [0.033, 3.617, 21.497], [-1.474, 7.864, 21.499], [-2.455, 4.306, 21.498], [-3.934, 8.545, 21.52], [-4.934, 5.024, 21.501]]}}, {"contact_face": "(311)", "contact_strains_percent": [6.5, 0.9], "area_angstrom2": 57.0, "formula": "Cd10Cu60Te26Zn12", "electron_barrier_eV": 0.56, "hole_barrier_eV": 0.92, "interface_energy_J_per_m2": 0.85, "k_mesh": [4, 4, 1], "largest_force_eV_per_angstrom": 0.029, "relaxation_settled": true, "thickest_mixed_layer_angstrom": 0.0, "contact_atoms": 60, "contact_atoms_over_3.6_angstrom_from_the_semiconductors": 40, "structure_from_the_learned_potential": {"lattice_angstrom": [[4.468, 6.376, 0.0], [-4.468, 6.376, 0.0], [1.194, -1.328, 39.362]], "species": ["Cu", "Cu", "Cu", "Cu", "Cu", "Cu", "Cu", "Cu", "Cu", "Cu", "Cu", "Cu", "Cu", "Cu", "Cu", "Cu", "Cu", "Cu", "Cu", "Cu", "Te", "Te", "Te", "Te", "Zn", "Zn", "Cd", "Cd", "Te", "Te", "Zn", "Te", "Zn", "Te", "Te", "Cd", "Te", "Cd", "Zn", "Te", "Zn", "Te", "Te", "Cd", "Te", "Cd", "Zn", "Te", "Zn", "Te", "Te", "Cd", "Te", "Cd", "Zn", "Te", "Zn", "Te", "Te", "Cd", "Te", "Cd", "Zn", "Zn", "Te", "Te", "Te", "Te", "Cu", "Cu", "Cu", "Cu", "Cu", "Cu", "Cu", "Cu", "Cu", "Cu", "Cu", "Cu", "Cu", "Cu", "Cu", "Cu", "Cu", "Cu", "Cu", "Cu", "Cu", "Cu", "Cu", "Cu", "Cu", "Cu", "Cu", "Cu", "Cu", "Cu", "Cu", "Cu", "Cu", "Cu", "Cu", "Cu", "Cu", "Cu", "Cu", "Cu"], "cartesian_positions_angstrom": [[-1.001, 2.609, -18.278], [3.47, 6.446, -18.241], [-1.011, 5.185, -18.243], [-1.001, 10.275, -18.214], [-0.967, 7.725, -18.178], [1.526, 5.192, -17.203], [1.532, 10.245, -17.2], [-2.951, 6.481, -17.19], [1.518, 2.6, -17.188], [1.521, 7.74, -17.155], [-0.48, 3.81, -16.26], [-0.432, 11.631, -16.183], [-0.519, 1.349, -16.168], [-0.443, 8.99, -16.128], [-0.469, 6.456, -16.12], [-2.388, 5.165, -15.165], [2.141, 3.906, -15.145], [-2.488, 7.747, -15.122], [1.962, 6.466, -15.088], [2.008, 8.968, -14.99], [0.028, 4.84, -13.979], [0.039, 10.573, -13.871], [2.325, 7.822, -12.528], [-2.314, 7.82, -12.482], [0.013, 12.687, -12.084], [0.0, 6.617, -11.972], [-2.283, 9.549, -10.188], [2.273, 9.545, -10.186], [-0.002, 4.948, -9.948], [-0.006, 11.212, -9.926], [-4.467, 6.398, -7.767], [-2.25, 7.874, -7.873], [-0.004, 6.428, -7.746], [2.243, 7.87, -7.876], [0.0, 11.288, -5.585], [2.234, 3.188, -5.585], [0.0, 4.912, -5.585], [2.234, 9.564, -5.585], [-4.468, 6.376, -3.351], [-2.234, 7.841, -3.351], [0.0, 6.376, -3.351], [2.234, 7.841, -3.351], [0.0, 11.288, -1.117], [2.234, 3.188, -1.117], [0.0, 4.912, -1.117], [2.234, 9.564, -1.117], [-4.468, 6.376, 1.117], [-2.234, 7.841, 1.117], [0.0, 6.376, 1.117], [2.234, 7.841, 1.117], [0.0, 11.288, 3.351], [2.234, 3.188, 3.351], [0.0, 4.912, 3.351], [2.234, 9.564, 3.351], [-4.468, 6.376, 5.585], [-2.234, 7.841, 5.585], [0.0, 6.376, 5.585], [2.234, 7.841, 5.585], [0.008, 11.169, 7.703], [2.204, 3.107, 7.916], [-0.002, 4.884, 7.742], [2.275, 9.478, 7.922], [-0.008, 6.575, 9.754], [-0.018, -0.111, 9.862], [2.304, 7.777, 10.242], [-2.333, 7.786, 10.284], [-0.052, 10.525, 11.637], [-0.041, 4.785, 11.744], [-2.022, 8.911, 12.756], [-1.977, 6.41, 12.857], [2.475, 7.697, 12.89], [-2.159, 3.854, 12.915], [2.374, 5.113, 12.937], [0.453, 6.403, 13.884], [0.426, 8.934, 13.892], [0.501, 1.293, 13.932], [0.417, 11.575, 13.954], [0.465, 3.754, 14.024], [-1.538, 7.684, 14.922], [-1.532, 2.552, 14.956], [2.936, 6.431, 14.956], [-1.546, 10.187, 14.968], [-1.54, 5.136, 14.975], [0.95, 7.672, 15.946], [0.982, 10.22, 15.981], [-3.486, 6.393, 16.013], [0.994, 5.129, 16.006], [0.984, 2.557, 16.043], [-0.968, 6.406, 17.021], [-0.963, 3.852, 17.01], [-0.972, 1.294, 17.038], [3.499, 5.115, 16.995], [-0.964, 8.935, 17.032], [-2.906, 5.106, 18.056], [1.552, 8.942, 18.034], [1.554, 6.406, 18.037], [1.568, 3.852, 18.074], [-2.906, 7.67, 18.068], [-0.388, 10.216, 19.071], [-0.377, 7.665, 19.104], [-0.381, 5.133, 19.084], [-0.39, 2.581, 19.062], [4.079, 6.381, 19.064], [2.144, 2.571, 20.131], [-2.321, 6.39, 20.091], [-2.327, 3.839, 20.124], [2.141, 7.669, 20.1], [2.143, 5.135, 20.114]]}, "structure_relaxed_in_r2scan": {"lattice_angstrom": [[4.468, 6.376, 0.0], [-4.468, 6.376, 0.0], [1.179, -1.353, 39.367]], "species": ["Cu", "Cu", "Cu", "Cu", "Cu", "Cu", "Cu", "Cu", "Cu", "Cu", "Cu", "Cu", "Cu", "Cu", "Cu", "Cu", "Cu", "Cu", "Cu", "Cu", "Te", "Te", "Te", "Te", "Zn", "Zn", "Cd", "Cd", "Te", "Te", "Zn", "Te", "Zn", "Te", "Te", "Cd", "Te", "Cd", "Zn", "Te", "Zn", "Te", "Te", "Cd", "Te", "Cd", "Zn", "Te", "Zn", "Te", "Te", "Cd", "Te", "Cd", "Zn", "Te", "Zn", "Te", "Te", "Cd", "Te", "Cd", "Zn", "Zn", "Te", "Te", "Te", "Te", "Cu", "Cu", "Cu", "Cu", "Cu", "Cu", "Cu", "Cu", "Cu", "Cu", "Cu", "Cu", "Cu", "Cu", "Cu", "Cu", "Cu", "Cu", "Cu", "Cu", "Cu", "Cu", "Cu", "Cu", "Cu", "Cu", "Cu", "Cu", "Cu", "Cu", "Cu", "Cu", "Cu", "Cu", "Cu", "Cu", "Cu", "Cu", "Cu", "Cu"], "cartesian_positions_angstrom": [[-1.01, 2.622, -18.274], [3.47, 6.444, -18.227], [-1.018, 5.195, -18.222], [-1.007, 10.285, -18.21], [-0.975, 7.728, -18.17], [1.514, 5.196, -17.202], [1.521, 10.255, -17.192], [-2.962, 6.48, -17.192], [1.508, 2.61, -17.185], [1.516, 7.742, -17.157], [-0.489, 3.81, -16.238], [-0.43, 11.628, -16.17], [-0.526, 1.351, -16.171], [-0.441, 8.988, -16.132], [-0.465, 6.461, -16.106], [-2.38, 5.172, -15.17], [2.158, 3.905, -15.155], [-2.496, 7.748, -15.13], [1.97, 6.468, -15.101], [2.003, 8.957, -14.992], [0.069, 4.854, -13.976], [0.064, 10.567, -13.865], [2.33, 7.817, -12.512], [-2.32, 7.814, -12.491], [0.014, 12.678, -12.08], [-0.004, 6.631, -11.969], [-2.289, 9.538, -10.205], [2.283, 9.536, -10.195], [-0.001, 4.945, -9.945], [-0.002, 11.195, -9.922], [-4.466, 6.388, -7.776], [-2.248, 7.873, -7.871], [-0.003, 6.422, -7.753], [2.247, 7.868, -7.868], [0.0, 11.288, -5.585], [2.234, 3.188, -5.585], [0.0, 4.912, -5.585], [2.234, 9.564, -5.585], [-4.468, 6.376, -3.351], [-2.234, 7.841, -3.351], [0.0, 6.376, -3.351], [2.234, 7.841, -3.351], [0.0, 11.288, -1.117], [2.234, 3.188, -1.117], [0.0, 4.912, -1.117], [2.234, 9.564, -1.117], [-4.468, 6.376, 1.117], [-2.234, 7.841, 1.117], [0.0, 6.376, 1.117], [2.234, 7.841, 1.117], [0.0, 11.288, 3.351], [2.234, 3.188, 3.351], [0.0, 4.912, 3.351], [2.234, 9.564, 3.351], [-4.468, 6.376, 5.585], [-2.234, 7.841, 5.585], [0.0, 6.376, 5.585], [2.234, 7.841, 5.585], [0.004, 11.17, 7.695], [2.197, 3.11, 7.924], [-0.002, 4.899, 7.742], [2.278, 9.482, 7.929], [-0.009, 6.611, 9.752], [-0.023, -0.105, 9.858], [2.31, 7.796, 10.248], [-2.341, 7.803, 10.271], [-0.068, 10.557, 11.635], [-0.079, 4.836, 11.747], [-2.008, 8.914, 12.766], [-1.99, 6.423, 12.868], [2.486, 7.695, 12.894], [-2.163, 3.854, 12.919], [2.361, 5.12, 12.944], [0.45, 6.407, 13.891], [0.432, 8.93, 13.891], [0.513, 1.296, 13.944], [0.427, 11.58, 13.946], [0.47, 3.759, 14.0], [-1.528, 7.684, 14.926], [-1.52, 2.558, 14.959], [2.949, 6.427, 14.95], [-1.532, 10.184, 14.964], [-1.527, 5.128, 14.97], [0.961, 7.665, 15.946], [0.992, 10.216, 15.964], [-3.471, 6.388, 16.014], [1.007, 5.123, 15.998], [0.991, 2.568, 16.028], [-0.959, 6.396, 17.017], [-0.953, 3.854, 17.016], [-0.962, 1.282, 17.034], [3.509, 5.108, 16.994], [-0.954, 8.933, 17.028], [-2.909, 5.097, 18.058], [1.559, 8.935, 18.032], [1.558, 6.396, 18.04], [1.575, 3.847, 18.081], [-2.9, 7.673, 18.057], [-0.399, 10.206, 19.069], [-0.386, 7.655, 19.108], [-0.394, 5.125, 19.088], [-0.392, 2.576, 19.066], [4.069, 6.365, 19.076], [2.127, 2.561, 20.137], [-2.338, 6.386, 20.096], [-2.345, 3.819, 20.122], [2.126, 7.661, 20.108], [2.13, 5.121, 20.124]]}}], "notes_on_the_results": {"notes": ["in cell 4 the two interfaces together are rich in the semiconductor's anions, as the search could choose among a face's endings and add atoms; a real contact with fewer to draw on could have another barrier", "the search could add or remove atoms at the chemical potentials given, as if from a reservoir, and the interface energy includes what that gained; had the two crystals been their only source, with pure elements left over or the alloy's proportions shifted, the same cells would give 1.05 J/m², or less if those elements reacted in turn"]}, "run_times": ["structure search with the learned potential PET-MAD, 8 runs (108 to 244 atoms): 626 to 1,182 s each on 16 vCPUs (AMD EPYC, Intel Xeon).", "r²SCAN relaxation in our DFT code, 3 runs (108 to 167 atoms): 121 to 492 s each on 16 vCPUs (AMD EPYC).", "r²SCAN single point in our DFT code (112 atoms): 1,530 s on 16 vCPUs (AMD EPYC).", "r²SCAN relaxation in our DFT code (244 atoms): 558 s on 60 vCPUs (AMD EPYC).", "r²SCAN single point in our DFT code, 2 runs (167 to 244 atoms): 142 to 665 s each on 60 vCPUs (AMD EPYC).", "r²SCAN single point in our DFT code (108 atoms): 357 s on 16 vCPUs (AMD EPYC)."]}